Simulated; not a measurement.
{"formula": "La2AuZnGe2", "space_group": "Pmm2", "property": "Mössbauer parameters", "of": {"nucleus": "197Au"}, "method": {"name": "r²SCAN", "program": "dft", "known_error": "Those of linear gold(I) were 11 to 38% too small, and those of square-planar gold(III) up to 1.9 mm/s off, most of all where the measured one is near zero. These runs use the DFT code's usual PAW data, as the ground state did."}, "notes": ["The hyperfine field rests on the calculated magnetic order, leaves out its orbital and dipolar parts, which can be as large, and isn't given as a value. It has hardly been tested at this nucleus, and may be several times off.", "Spin–orbit coupling is left out, which can move the gradients at and beside Au. In our tests it moved some heavy elements' by next to nothing, and Bi's in Bi₂Se₃ by over half.", "The gradients are those of the magnetic state, whose order, uneven filling of the orbitals or slight distortion can give a site a gradient or an asymmetry that the structure's symmetry forbids.", "The line was fitted to shifts from −1.47 to +2.45 mm/s, so one outside that range may be further off."], "caution": "The crystal's structure or ground state is in some doubt; see the notes after the results.", "structure": {"cell": {"a": 4.333, "b": 4.35, "c": 7.554}, "sites": [["La", "1a", 0, 0, 0], ["La", "1b", 0, 0.5, 0.4914], ["Au", "1c", 0.5, 0, 0.3329], ["Zn", "1d", 0.5, 0.5, 0.8289], ["Ge", "1c", 0.5, 0, 0.6722], ["Ge", "1d", 0.5, 0.5, 0.1537]], "relaxed_in": "r²SCAN", "starting_structure": "a calculated one, made by putting other elements into a structure from the Materials Project or the Crystallography Open Database and relaxing it with the learned potential PET-OMat"}, "values": {"sites": {"Au": {"isomer_shift_mm_per_s": null, "quadrupole_splitting_mm_per_s": 3.77, "Vzz_1e21_V_per_m2": 35.5, "asymmetry": 0.09, "Vzz_axis": "along a", "contact_hyperfine_field_T": null}}}, "ground_state": {"method": "r²SCAN", "program": "dft", "energy_above_hull_meV_per_atom": 25, "magnetic_order": "ferromagnetic", "kind_of_order_is_decided_in_this_method": false}, "notes_on_the_results": {"notes": ["The parameters are for atoms at rest. Velocities are for the γ ray of 77.3 keV. The splitting has the sign of eQVzz, for the ground level's tabulated quadrupole moment Q of +547 mb (Stone, IAEA, INDC(NDS)-0833, 2021).", "At Au the isomer shift comes out as +4.19 mm/s.", "At Au the calculation gives a contact hyperfine field of −1.4 T, counted as positive along the crystal's net spin moment.", "By Löwdin's projections in the DFT code, Au's d orbitals hold 9.54 electrons, and dxy + dx²−y² − (dxz + dyz)/2 − dz² is −0.04, with z along the axis of Vzz. These counts move charge from anions to cations, so they compare only between sites with like neighbours, and to about 0.03 electron. A positive imbalance makes Vzz more positive, but uneven p orbitals, which aren't counted, often outweigh it.", "The isomer shift is against a source in Pt, from the density at the nucleus by a straight line that is fitted to the measured shifts of 12 sites. It misses those by nearly a fifth of their range, so the shift isn't given as a value.", "The remaining notes are on the crystal's structure and ground state.", "The magnetic order is undecided, since the lowest states are too close to rank with confidence. DFT often gives a metal weak moments that the real one lacks, so this one's may not be real."]}, "run_times": {"this_property": ["r²SCAN single point with electric field gradients (6 atoms, 2,744 k-points, spin-polarised): 3.6 min on 16 vCPUs (Intel Xeon).", "r²SCAN single point with electric field gradients on a coarser k-mesh as a check (6 atoms, 1,320 k-points, spin-polarised): 8.8 min on 4 vCPUs (Intel Xeon).", "r²SCAN single point (6 atoms, 630 k-points, spin-polarised): 3.3 min on 4 vCPUs (AMD EPYC).", "Together these used 1.8 vCPU-hours."]}}